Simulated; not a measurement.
{"formula": "Ti2RhPd", "space_group": "P4/mmm", "property": "magnetic moments under pressure", "method": {"name": "r²SCAN, from cells of slightly less and more volume with the shape and atoms relaxed, at 0 K", "program": "dft", "known_error": "In our tests of r²SCAN on three strongly magnetic metals, the net moment's fall with pressure was within 12% of the measured one in two of them, but three times too small in YFe₂, and in 29 crystals whose d ln m/d ln V was 1 or more, another meta-GGA found no magnetic order in half, and typically differed by a factor of two in the rest."}, "notes": ["The remaining notes are on the crystal's structure and ground state.", "r²SCAN can give a metal moments that are too large, or that the real one lacks, and can choose the wrong order."], "values": {"log_moment_slope_with_log_volume": 1.54, "hydrostatic_bulk_modulus_GPa": 180}, "structure": {"cell": {"a": 2.872, "c": 7.332}, "sites": [["Ti", "2g", 0, 0, 0.238], ["Rh", "1c", 0.5, 0.5, 0], ["Pd", "1d", 0.5, 0.5, 0.5]], "relaxed_in": "r²SCAN", "starting_structure": "a calculated one from the Alexandria database"}, "ground_state": {"method": "r²SCAN", "program": "dft", "energy_above_hull_meV_per_atom": 30, "magnetic_order": "antiferromagnetic"}, "notes_on_the_results": {"notes": ["With 2% less and more volume (steps of 0.02 in ln V), and the shape and atoms relaxed, in the same magnetic order, the pressure changes by +3.77 and −3.43 GPa, which is a bulk modulus of 180 GPa. Each 1% of volume changes a by 0.36% and c by 0.29%.", "The integral of the spin density's size, which is 0.31 μB per atom, changes by −2.90% when squeezed and by +3.27% when stretched, so d ln m/d ln V is 1.54."]}, "run_times": {"this_property": ["r²SCAN relaxation in a fixed cell, 7 runs (4 atoms, 3,468 k-points, spin-polarised): from 23 s (2 steps) to 42 s (3 steps) on 16 vCPUs (Intel Xeon), summing to 3.4 min."]}}